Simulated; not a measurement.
{"formula": "NaSbO3", "space_group": "R-3", "property": "electric field gradients and quadrupole couplings", "method": {"name": "r²SCAN", "program": "dft", "known_error": "In our tests on 74 crystals, 83 quadrupole couplings of various elements lay typically 10% from the measured ones, and within 25% four times in five, though small ones can be far off."}, "notes": ["The gradients are for atoms at rest. Vzz is the tensor's principal value of largest size. A coupling is the size of eQVzz/h, for the isotope's tabulated quadrupole moment Q (Stone, IAEA, INDC(NDS)-0833, 2021).", "Spin–orbit coupling is left out, which can move the gradients at and beside Sb. In our tests it moved some heavy elements' by next to nothing, and Bi's in Bi₂Se₃ by over half.", "The remaining notes are on the crystal's structure and ground state.", "The gap in r²SCAN is typically 20 to 30% too narrow, by our tests."], "caution": "Some of these results are doubtful; see the notes after them.", "structure": {"cell": {"a": 5.313, "c": 15.901}, "sites": [["Na", "6c", 0, 0, 0.1396], ["Sb", "6c", 0, 0, 0.3393], ["O", "18f", 0.0102, 0.3881, 0.9295]], "relaxed_in": "r²SCAN", "starting_structure": "a measured one from the Crystallography Open Database"}, "values": {"sites": {"Na": {"Vzz_1e21_V_per_m2": 0.087, "asymmetry": 0.0, "isotope": "23Na", "quadrupole_coupling_size_MHz": 0.22, "highest_NQR_line_MHz": 0.11}, "Sb": {"Vzz_1e21_V_per_m2": 3.37, "asymmetry": 0.0, "Vzz_axis": "along c", "isotope": "121Sb", "quadrupole_coupling_size_MHz": 44.3, "highest_NQR_line_MHz": 13.3}, "O": {"Vzz_1e21_V_per_m2": 8.66, "asymmetry": 0.98, "isotope": "17O", "quadrupole_coupling_size_MHz": 5.36, "highest_NQR_line_MHz": 1.42}}}, "ground_state": {"method": "r²SCAN", "program": "dft", "energy_above_hull_meV_per_atom": 0, "magnetic_order": "none"}, "notes_on_the_results": {"notes": ["By Löwdin's projections, Sb's p orbital along the axis of Vzz holds 0.59 electrons, and the two across it 0.59 each on average. These counts move charge from anions to cations, so they compare only between sites with like neighbours, and to about 0.03 electron. In our tests an imbalance of under 0.2 electron followed the gradient poorly.", "Where the asymmetry is near 1, Vzz's sign and axis say little.", "The remaining notes are on the crystal's structure and ground state.", "Learned potentials relaxed some other structures of this formula and put them higher, and DFT didn't calculate them, so one may still be lower."]}, "run_times": {"this_property": ["r²SCAN single point with electric field gradients (10 atoms, 320 k-points): 6 s on 4 vCPUs (AMD EPYC).", "r²SCAN single point (10 atoms, 320 k-points): 5 s on 4 vCPUs (AMD EPYC).", "Together these used 44 vCPU-seconds."]}}